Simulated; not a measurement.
{"formula": "BaRu2Ga3", "space_group": "Cmcm", "property": "magnetic moments under pressure", "method": {"name": "r²SCAN, from cells of slightly less and more volume with the shape and atoms relaxed, at 0 K", "program": "dft", "known_error": "In our tests of r²SCAN on three strongly magnetic metals, the net moment's fall with pressure was within 12% of the measured one in two of them, but three times too small in YFe₂, and in 29 crystals whose d ln m/d ln V was 1 or more, another meta-GGA found no magnetic order in half, and typically differed by a factor of two in the rest."}, "caution": "The crystal's structure or ground state is in some doubt; see the notes after the results.", "structure": {"cell": {"a": 10.654, "b": 7.816, "c": 5.667}, "sites": [["Ba", "4c", 0, 0.1491, 0.25], ["Ru", "8e", 0.3072, 0, 0], ["Ga", "4c", 0, 0.5639, 0.25], ["Ga", "8g", 0.2061, 0.7731, 0.25]], "relaxed_in": "r²SCAN", "starting_structure": "a calculated one from the Alexandria database"}, "values": {"log_moment_slope_with_log_volume": 11.9, "hydrostatic_bulk_modulus_GPa": 94.4}, "ground_state": {"method": "r²SCAN", "program": "dft", "energy_above_hull_meV_per_atom": 37, "magnetic_order": "antiferromagnetic", "kind_of_order_is_decided_in_this_method": false}, "notes_on_the_results": {"notes": ["With 2% less and more volume (steps of 0.02 in ln V), and the shape and atoms relaxed, in the same magnetic order, the pressure changes by +2.01 and −1.77 GPa, which is a bulk modulus of 94.4 GPa. Each 1% of volume changes a by 0.53%, b by 0.43% and c by 0.04%.", "The integral of the spin density's size, which is 0.12 μB per atom, changes by −22.48% when squeezed and by +25.08% when stretched, so d ln m/d ln V is 11.89.", "The remaining notes are on the crystal's structure and ground state.", "The magnetic order is undecided, since the lowest states are too close to rank with confidence. Only some starts reach its moments, and DFT often gives such a metal moments that the real one lacks, so this one's may not be real."]}, "run_times": {"this_property": ["r²SCAN relaxation in a fixed cell, 8 runs (12 atoms, 420 k-points, spin-polarised): from 60 s (1 step) to 2.9 min (4 steps) on 16 vCPUs (Intel Xeon), summing to 16 min."]}}